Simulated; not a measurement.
{"formula": "C8H24AsInSi2", "space_group": "P-1", "property": "relaxed structure and formation energy", "method": {"name": "r²SCAN+rVV10", "program": "dft", "known_error": "On molecular and organic crystals with hydrogen in our tests, none with a Hubbard U, it put 14 formation energies 0.1 eV per atom below their measured enthalpies, and made volumes 5% too small, on average. Its competing phases and elements may have used any of our builds. Put on one zero, their energies agreed within 0.13 meV per atom in nine of ten, but about one magnetic run in fifty ended in another state."}, "notes": ["The hull is built from a list of measured and predicted phases of these elements, in the same method. Most of those were relaxed by a learned potential and then loosely by DFT, which in a few left the potential's cell as it was.", "The formation energy leaves out zero-point energy, which matters with so much hydrogen.", "The cohesive energy is relative to free atoms, and not to free molecules.", "An organic compound can lie far above the hull and still keep, since its bonds change only over high barriers.", "The groups are judged by their atoms' distances, and leave out bonds to metals.", "A label such as Si1 counts that element's sites, in the structure's order.", "In a crystal of molecules, the gap in r²SCAN+rVV10 was typically 35 to 45% narrower than by G₀W₀ in our tests."], "structure": {"cell": {"a": 9.16, "b": 9.203, "c": 9.591, "alpha": 78.12, "beta": 83.44, "gamma": 66.28}, "sites": [["In", "2i", 0.0507, 0.1658, 0.0694], ["Si", "2i", 0.192, 0.1189, 0.6454], ["Si", "2i", 0.252, 0.6816, 0.2535], ["C", "2i", 0.1214, 0.1545, 0.4607], ["C", "2i", 0.1296, 0.6136, 0.8698], ["C", "2i", 0.2289, 0.4842, 0.2917], ["C", "2i", 0.2566, 0.283, 0.6626], ["C", "2i", 0.3021, 0.122, 0.0773], ["C", "2i", 0.3195, 0.7163, 0.4162], ["C", "2i", 0.364, 0.9201, 0.6852], ["C", "2i", 0.4019, 0.6834, 0.1042], ["As", "2i", 0.0083, 0.8889, 0.1813], ["H", "2i", 0.0235, 0.2721, 0.4357], ["H", "2i", 0.0807, 0.0627, 0.4452], ["H", "2i", 0.1993, 0.6385, 0.7747], ["H", "2i", 0.0687, 0.541, 0.847], ["H", "2i", 0.1479, 0.4783, 0.3835], ["H", "2i", 0.1594, 0.4018, 0.6441], ["H", "2i", 0.1816, 0.4643, 0.2011], ["H", "2i", 0.2184, 0.1538, 0.3823], ["H", "2i", 0.2359, 0.7156, 0.5069], ["H", "2i", 0.2113, 0.5428, 0.9555], ["H", "2i", 0.3003, 0.2652, 0.7687], ["H", "2i", 0.3149, 0.2356, 0.0742], ["H", "2i", 0.3535, 0.0402, 0.1749], ["H", "2i", 0.3322, 0.8318, 0.3967], ["H", "2i", 0.3316, 0.8197, 0.6792], ["H", "2i", 0.3442, 0.3844, 0.3154], ["H", "2i", 0.3531, 0.2847, 0.5845], ["H", "2i", 0.3695, 0.0685, -0.0133], ["H", "2i", 0.3668, 0.667, 0.0054], ["H", "2i", 0.407, 0.9013, 0.7918], ["H", "2i", 0.4199, 0.7962, 0.0831], ["H", "2i", 0.4359, 0.6218, 0.4462], ["H", "2i", 0.4636, 0.9157, 0.6088], ["H", "2i", 0.4831, 0.4146, 0.8669]], "relaxed_in": "r²SCAN+rVV10", "before_relaxation": {"source": "a calculated one from the Materials Project", "space_group": "P-1", "cell": {"a": 9.546, "b": 9.814, "c": 10.097, "alpha": 77.87, "beta": 81.42, "gamma": 65.53}, "sites": [["In", "2i", 0.0458, 0.1547, 0.072], ["Si", "2i", 0.1873, 0.1211, 0.6567], ["Si", "2i", 0.2494, 0.6817, 0.2464], ["C", "2i", 0.1255, 0.15, 0.4804], ["C", "2i", 0.1375, 0.6468, 0.8525], ["C", "2i", 0.2287, 0.4944, 0.2769], ["C", "2i", 0.247, 0.2786, 0.6686], ["C", "2i", 0.287, 0.1245, 0.0733], ["C", "2i", 0.3094, 0.7097, 0.4052], ["C", "2i", 0.3559, 0.9327, 0.6904], ["C", "2i", 0.402, 0.6832, 0.1054], ["As", "2i", 0.0143, 0.8831, 0.1737], ["H", "2i", 0.0286, 0.2597, 0.4561], ["H", "2i", 0.0911, 0.0603, 0.4666], ["H", "2i", 0.1205, 0.6488, 0.7468], ["H", "2i", 0.1307, 0.5428, 0.9141], ["H", "2i", 0.1421, 0.4885, 0.3604], ["H", "2i", 0.1516, 0.3907, 0.6502], ["H", "2i", 0.1948, 0.4747, 0.1856], ["H", "2i", 0.2217, 0.1499, 0.405], ["H", "2i", 0.2273, 0.7068, 0.4933], ["H", "2i", 0.2529, 0.6434, 0.8571], ["H", "2i", 0.2863, 0.2649, 0.7693], ["H", "2i", 0.3035, 0.2244, 0.0129], ["H", "2i", 0.3141, 0.1136, 0.178], ["H", "2i", 0.322, 0.8184, 0.39], ["H", "2i", 0.3259, 0.8382, 0.6822], ["H", "2i", 0.3396, 0.4008, 0.3039], ["H", "2i", 0.3425, 0.2786, 0.5925], ["H", "2i", 0.3675, 0.0236, 0.0314], ["H", "2i", 0.3734, 0.6671, 0.01], ["H", "2i", 0.3965, 0.9123, 0.7918], ["H", "2i", 0.4172, 0.7908, 0.0866], ["H", "2i", 0.4222, 0.6184, 0.4305], ["H", "2i", 0.4529, 0.931, 0.6154], ["H", "2i", 0.4865, 0.4088, 0.867]]}}, "values": {"formation_energy_eV_per_atom": -0.191, "energy_above_hull_meV_per_atom": 79, "cohesive_energy_eV_per_atom": 3.89, "band_gap_eV": 4.05, "gap_is_direct": false, "least_direct_gap_eV": 4.07, "density_g_per_cm3": 1.68, "volume_Å3_per_atom": 10.05, "magnetic_order": "none", "covalent_groups_of_non_metals_per_formula_unit": {"C6H18AsSi2": 1, "CH3": 2}, "dimensions_of_bonding": 0, "is_polar": false, "nearest_neighbours_Å": {"C–H": 1.09, "Si–C": 1.87, "In–C": 2.18, "Si–As": 2.34}, "neighbours": {"In": "2 C at 2.18 Å (119° apart) and 2 As at 2.71 and 2.72 Å [InC₂As₂, with angles of 84 to 119°]", "Si1 and Si2": "3 C at 1.87 to 1.88 Å and 1 As at 2.34 Å [SiC₃As tetrahedron]", "C1, C3, C4, C6, C7 and C8": "3 H at 1.09 to 1.10 Å and 1 Si at 1.87 to 1.88 Å", "C2 and C5": "3 H at 1.09 Å and 1 In at 2.18 Å", "As": "2 Si at 2.34 Å (110° apart) and 2 In at 2.71 and 2.72 Å", "H1, H2, H3, H4, H5, H6, H7, H8, H9, H10, H11, H12, H13, H14, H15, H16, H17, H18, H19, H20, H21, H22, H23 and H24": "1 C at 1.09 to 1.10 Å"}, "shortest_distances_of_other_pairs_Å": {"Si–Si": 3.83}, "lowest_mixture_of_other_formulas": [{"formula": "CH4", "space_group": "I-43m", "share_of_atoms": 0.833, "formation_energy_eV_per_atom": -0.258, "structure_is_from": "the Materials Project"}, {"formula": "SiC", "space_group": "P6_3mc", "share_of_atoms": 0.111, "formation_energy_eV_per_atom": -0.324, "structure_is_from": "the Materials Project"}, {"formula": "InAs", "space_group": "F-43m", "share_of_atoms": 0.056, "formation_energy_eV_per_atom": -0.36, "structure_is_from": "the Materials Project"}], "energy_above_that_mixture_meV_per_atom": 79}, "notes_on_the_results": {"notes": ["DFT reaches this structure both by itself and after a learned potential has taken the relaxation's first steps. No distortion of lower symmetry was looked for, except any that an order of spins or orbitals brings, so the crystal may be unstable against one.", "Through its 2 C and 2 As, In shares an edge with 1 In, and corners with 4 Si. Through its 3 C and 1 As, each Si shares corners with 2 In and 1 Si (Si–As–Si 110°).", "The strongest bonds, judged by their lengths, form separate In₂Si₄C₁₆As₂H₄₈ groups, and the shortest contact between those is H–H at 2.16 Å. Between atoms other than H it is C–C at 3.58 Å.", "The formation energy is relative to fcc In, diamond Si, graphite, grey As and H₂ molecules.", "No moments survive from a start with parallel spins.", "The band gap is indirect, from the zone-boundary point k = (0, 0, 0.5) to Γ. The least direct gap lies at Γ. Here k is in the reciprocal axes of the conventional cell."]}, "run_times": {"relaxation_and_ground_state": ["The learned potential PET-MAD, first guess at the structure, which DFT may not use (72 atoms): 80 s on 4 vCPUs (AMD EPYC).", "r²SCAN+rVV10 single point, 2 runs (72 atoms, 18 k-points, spin-polarised): 18 to 27 s each on 16 vCPUs.", "r²SCAN+rVV10 relaxation, 5 runs (72 atoms): from 8 s (8 k-points, 2 steps) to 54 s (18 k-points, 11 steps) on 16 vCPUs, summing to 2.6 min.", "r²SCAN+rVV10 single point with band energies, 2 runs (72 atoms, 18 k-points): 10 s (bands at 14 k-points) and 19 s (bands at 69 k-points) on 16 vCPUs (AMD EPYC).", "Together these used 67 vCPU-minutes."]}}